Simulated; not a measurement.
{"property": "capture of carriers at a defect's level", "host": "α-Al₂O₃", "formula": "Al2O3", "space_group": "R-3c", "defect": "C on a site of O next to C on a site of O", "symbol": "C_O–C_O", "level": "(+1/0)", "series": ["Capture at the levels of C_O–C_O in α-Al₂O₃", "Capture at the (+1/0) level of C_O in α-Al₂O₃, alone and with a neighbouring defect"], "method": "Every value is calculated by DFT, and not measured, in our plane-wave PAW DFT code. Each is under its method's name: the screened hybrid HSE06; DD-r²SCAN, which is r²SCAN with a share of 1/ε∞ = 0.322 of unscreened exact exchange; the middle-range hybrid HISS; or plain r²SCAN, whose gap is too narrow. The cell has 190 sites, on r²SCAN's lattice, with one mean-value k-point and smooth cutoffs centred on 510 eV (HSE06 and HISS) and 540 eV (DD-r²SCAN and r²SCAN). Each charge's start came from a search of many sites, shapes and spins in r²SCAN and HSE06, on an earlier build. HSE06 relaxed those starts. To find two states that a downhill path joins, one charge's structure is then given the other charge and relaxed. Each method relaxed both states at those spins, and followed each along the line through the minima, with closed shells kept unpolarised. Lower electronic states were searched for at both minima's structures, and not at the other points. The points take a looser SCF tolerance than the default, which moved a test's energy by under 0.2 meV. Where the carrier leaves its orbital on the defect, the difference of the two curves is extended as a straight line. Levels have Kumagai and Oba's correction (Phys. Rev. B 89, 195205), and count from that method's own band edges. The ions beyond the cell are added, as a second vibration that a point charge displaces, to the relaxation energies, Huang–Rhys factors, light, barriers and cross-sections. Cross-sections follow Alkauskas, Yan and Van de Walle (Phys. Rev. B 90, 075202), on each method's anharmonic curves. All take HSE06's electron–phonon coupling with the bands within 26 meV of the edge, uncorrected for the cell's charge, and a point charge's Sommerfeld factor at HSE06's harmonic mean mass. That analysis is by our own code. There is no spin–orbit coupling, dispersion term, vibrational entropy or narrowing of the gap by vibrations.", "lab_check": {"result": "This kind missed most of the marks that were set before it was compared with measurements. Only its levels passed. The figures are HSE06's, mostly for Si, Ge and GaN, and no gate oxide or silicon nitride was checked.", "levels": "Passed in HSE06 and DD-r²SCAN, and missed in the other two. 55 of 57 were found, and missed by 0.13 eV on average (10% of the gap), and by up to 0.67. DD-r²SCAN's missed by 0.13, HISS's by 0.18 and r²SCAN's by 0.28. Differences within a host missed by 0.14 eV, which is 90% of their mean size, though those over 0.2 eV had the right sign in 93% of pairs. The only three in oxides (Ga₂O₃ and ZnO) were all about 0.4 eV too shallow (34 to 71% of their depth). HSE06's gaps of GaN and AlN are 8% too narrow, and the other hybrids' 5 to 16% too wide. Oxides' gaps may be further off.", "relaxation_energies": "Missed. 20 were too large by 0.17 eV on average (53% of the measured mean), as an offset and not a factor, and the other hybrids' were larger still. In GaN about 0.07 eV of that comes from how the measured ones are defined. Changes within a host were good to 28%, and those over 0.1 eV had the right sign in 96% of pairs. Ten phonon energies were 37% too low, largely as they leave out the ions beyond the cell.", "light": "Missed. All 16 energies were too low, by 0.45 eV on average (17%; DD-r²SCAN's missed by 12% and HISS's by 11%) and by up to 1.3 in ZnO, though changes over 0.2 eV within a host all had the right sign. Ten widths in GaN were within 11% on average, but their order was unreliable.", "cross_sections": "Missed badly. 30 of 44 got a value. The 16 that release under three times their relaxation energy were off by a median factor of 10, and by up to 10⁵. The other 14 were off by a median factor of about 6,000, and by up to 10¹⁰ or more, nearly all too low, as were all 7 at attractive centres.", "barriers": "Missed. The cross-sections' own had a value for only 11, which missed by 0.02 eV on average, or as much as their size. Of the 16 classical barriers on the curves, 8 were under 0.1 eV, and the rest were 0.12 to 2.3 eV. So a high barrier or a small cross-section here doesn't show that the real capture is slow."}, "known_error": "A random sample, of 69 levels of 25 defects, was repeated in HSE06 in a cell about twice as large, at one k-point. In gaps over 2 eV the levels moved by 0.3% of the gap on average, the relaxation energies by 1.5% of their mean and the barriers by 5% of theirs. In narrower gaps those were 1.3%, 7% and 27%, the last mostly in a few cases. Cross-sections typically moved under twofold, but at worst by over 10⁵ (in Ge). By the later, fuller set of those repeats, about one in nine distances between the minima, and one in seven Huang–Rhys factors, moved by 10% or more. Searching 26 crossings in all coordinates changed their barriers by about 20% of their mean, and lowered 5 by over 0.1 eV. In a small cell, VASP's HSE06 repeated 172 sums of the two relaxation energies to 0.3% of their mean in the wider gaps, and to 0.5% in the narrower. In one more it ended in another electronic state, and was 55% higher. A barrier that rests on an extended curve is rough. Searching 61 defects again, with three times the random moves, found a lower state at 7 of their 183 stable charges (4%).", "definitions": "Q is the mass-weighted distance along the straight line from the higher charge's minimum (x = 0) to the lower's (x = 1). A charge's relaxation energy is its energy at the other's structure above its own minimum. Its phonon energy is from the cell's curvature along Q about that minimum, and its Huang–Rhys factor counts the phonons in its relaxation. A barrier on the curves is the least classical energy at which the two states meet, with the carrier at its band's edge. Tunnelling or a crossing off the line can make a real activation energy far lower, and a repulsive centre's field adds to it. Marcus's is (released − λ)²/4λ, for the mean relaxation energy λ, where the two are within twofold. A capture is inverted if it releases more than the final charge's relaxation energy. Light's energies are vertical ones, between the level and that band's edge. They're given where they lie in the gap and both charges keep the carrier on the defect, and don't show that it glows. A width is at half height, for a Gaussian. It takes one vibration along the line for all those in the cell, and so is narrower than they would give wherever soft and stiff ones both take part. A cross-section is for direct capture by many phonons alone, into one final structure, and is the coefficient over √(3kT/m), with the density-of-states mass. It leaves out capture through excited or hydrogen-like states, other vibrations, Auger capture and light, so a real one can be far larger. The carrier is taken to be in its band, though many oxides trap holes by themselves. A host's atom between the sites, with an empty site beside it, has sometimes just swung aside by about 1 Å, with its bonds whole. A small v is a vacancy.", "band_gap_eV": {"HSE06": 8.11, "DD-r²SCAN": 10.15, "HISS": 9.45, "r²SCAN": 7.15}, "level_above_valence_band_eV": {"HSE06": 4.11, "DD-r²SCAN": 5.13, "HISS": 4.75, "r²SCAN": 3.28}, "distance_between_the_minima_u½Å": {"HSE06": 1.34, "DD-r²SCAN": 1.37, "HISS": 1.38, "r²SCAN": 1.33}, "longest_move_of_an_atom_Å": {"HSE06": 0.14, "DD-r²SCAN": 0.14, "HISS": 0.15, "r²SCAN": 0.14}, "part_of_each_relaxation_energy_from_ions_beyond_the_cell_eV": 0.39, "states": [{"charge": 1, "net_spin_μB": 1, "structure_in_HSE06": "One C lies 0.81 Å from a 4-fold site of O, with 1 C at 1.32 Å, 3 Al at 2.02 to 2.09 Å and 2 O at 2.48 to 2.57 Å. One C lies 0.69 Å from a 4-fold site of O, with 1 C at 1.32 Å, 4 Al at 2.04 to 2.58 Å and 3 O at 2.52 to 2.63 Å. Those two atoms are 1.32 Å apart.", "relaxation_energy_eV": {"HSE06": 1.4, "DD-r²SCAN": 1.5, "HISS": 1.5, "r²SCAN": 1.35}, "phonon_energy_meV": {"HSE06": 70, "DD-r²SCAN": 72, "HISS": 72, "r²SCAN": 70}, "Huang_Rhys_factor": {"HSE06": 18.0, "DD-r²SCAN": 19.0, "HISS": 19.0, "r²SCAN": 17.0}}, {"charge": 0, "net_spin_μB": 2, "structure_in_HSE06": "One C lies 0.58 Å from a 4-fold site of O, with 1 C at 1.43 Å and 4 Al at 1.97 to 2.33 Å. Those two atoms are 1.43 Å apart.", "relaxation_energy_eV": {"HSE06": 1.39, "DD-r²SCAN": 1.48, "HISS": 1.49, "r²SCAN": 1.37}, "phonon_energy_meV": {"HSE06": 68, "DD-r²SCAN": 69, "HISS": 69, "r²SCAN": 67}, "Huang_Rhys_factor": {"HSE06": 18.0, "DD-r²SCAN": 19.0, "HISS": 20.0, "r²SCAN": 18.0}}], "electron_capture": {"reaction": "C_O–C_O(+1) + e⁻ → C_O–C_O(0)", "centre": "attractive", "energy_released_eV": {"HSE06": 4.01, "DD-r²SCAN": 5.02, "HISS": 4.7, "r²SCAN": 3.87}, "Marcus's_barrier_eV": {"HSE06": 1.22, "DD-r²SCAN": 2.09, "HISS": 1.71, "r²SCAN": 1.15}, "emitted_light_eV": {"HSE06": 2.61, "DD-r²SCAN": 3.54, "HISS": 3.21, "r²SCAN": 2.5}, "its_width_at_0_K_eV": {"HSE06": 0.78, "DD-r²SCAN": 0.81, "HISS": 0.81, "r²SCAN": 0.78}, "absorbed_light_that_frees_the_carrier_eV": {"HSE06": 5.41, "DD-r²SCAN": 6.51, "HISS": 6.2, "r²SCAN": 5.22}, "doubts_on_the_cross_section": "With the coupling at C_O–C_O(+1) instead, HSE06 gives under 1e-24 cm². An attractive centre often captures much faster through its hydrogen-like states.", "direct_multiphonon_cross_section_at_300_K_cm²": {"HSE06": 4.9e-23, "DD-r²SCAN": "under 1e-24", "HISS": "under 1e-24", "r²SCAN": 1.7e-22}, "in_HSE06": {"coupling_eV_per_u½Å": 0.019, "coupling_taken_at": "C_O–C_O(0)", "Sommerfeld_factor_at_300_K": 10.0, "coefficient_at_300_K_cm³_per_s": 9.2e-16, "cross_section_cm²": {"150 K": 4.1e-23, "450 K": 1.6e-22}, "its_activation_energy_near_300_K_eV": 0.05}}, "hole_capture": {"reaction": "C_O–C_O(0) + h⁺ → C_O–C_O(+1)", "centre": "neutral", "energy_released_eV": {"HSE06": 4.11, "DD-r²SCAN": 5.13, "HISS": 4.75, "r²SCAN": 3.28}, "barrier_rests_on_an_extended_curve_in": "HSE06, DD-r²SCAN, HISS and r²SCAN", "Marcus's_barrier_eV": {"HSE06": 1.31, "DD-r²SCAN": 2.23, "HISS": 1.77, "r²SCAN": 0.68}, "emitted_light_eV": {"HSE06": 2.71, "DD-r²SCAN": 3.64, "HISS": 3.25, "r²SCAN": 1.93}, "its_width_at_0_K_eV": {"HSE06": 0.77, "DD-r²SCAN": 0.8, "HISS": 0.8, "r²SCAN": 0.75}, "absorbed_light_that_frees_the_carrier_eV": {"HSE06": 5.5, "DD-r²SCAN": 6.61, "HISS": 6.24, "r²SCAN": 4.65}, "direct_multiphonon_cross_section_at_300_K_cm²": {"HSE06": "under 1e-24", "DD-r²SCAN": "under 1e-24", "HISS": "under 1e-24", "r²SCAN": 1e-22}, "in_HSE06": {"coupling_eV_per_u½Å": 0.0019, "coupling_taken_at": "C_O–C_O(+1)", "Sommerfeld_factor_at_300_K": 1.0}}, "agreement_between_methods": {"the_level_lies": {"in the gap's upper half": "HSE06, DD-r²SCAN and HISS", "in the gap's lower half": "r²SCAN"}, "the_lower_barrier_on_the_curves_is": {"the electron's": "HSE06", "neither, within 0.05 eV or both too high": "DD-r²SCAN and HISS", "the hole's": "r²SCAN"}, "the_electron's_capture_is": {"inverted": "HSE06, DD-r²SCAN, HISS and r²SCAN"}, "the_hole's_capture_is": {"inverted": "HSE06, DD-r²SCAN, HISS and r²SCAN"}, "range_of_λ_among_the_hybrids_as_percent_of_its_mean": 7}, "atoms_in_HSE06": {"orbital_that_takes_the_carrier": "By Löwdin's projections at x = 0.5 and one k-point, which can make like atoms differ, it has 34% on C2 (mostly p), 33% on C1 (mostly p) and 8% on Al1 (mostly p), and 0% on the half of the atoms that is furthest from the defect.", "bonds_and_near_distances_that_change_most_Å_from_+1_to_0": ["Al6–C2 2.578 → 2.330", "C1–C2 1.319 → 1.427", "Al1–C1 2.021 → 1.936", "Al1–C2 2.054 → 1.981", "Al2–C2 2.037 → 1.966", "Al6–O1 1.798 → 1.861"], "columns": "atom | place at x = 0, in Å from the defect's middle | move to x = 1, in Å | moments at x = 0 and 1, in μB | Bader charges likewise", "nearest_atoms": ["C1 | 0.20 0.40 0.49 | 0.04 -0.02 0.04 | 0.29 0.59 | -1.21 -1.53", "Al1 | 1.50 -1.15 0.39 | -0.01 0.05 -0.03 | 0.03 0.14 | 2.54 2.53", "Al2 | -1.07 0.70 -1.97 | -0.01 -0.03 0.07 | 0.05 0.09 | 2.56 2.55", "Al3 | -1.16 0.50 2.01 | 0.02 0.02 -0.07 | 0.04 0.09 | 2.56 2.55", "Al5 | -1.12 -2.24 -0.09 | 0.04 0.05 -0.03 | 0.07 0.09 | 2.55 2.55", "O1 | 3.05 -0.69 -3.26 | -0.03 0.01 0.02 | 0.00 0.00 | -1.73 -1.72"]}, "curves_in_HSE06": {"columns": "x | Q in u½Å | the cell's energy in eV above its own minimum, of C_O–C_O(+1) | of C_O–C_O(0). Brackets mark a point that the curve leaves out, as one charge's electrons are changing their state there or before it, and a dash one that wasn't obtained.", "points": ["-1.54 | -2.07 | 2.600 | 6.489", "-1.13 | -1.52 | 1.403 | 4.597", "-0.75 | -1.00 | 0.604 | 3.078", "-0.37 | -0.49 | 0.144 | 1.878", "0.00 | 0.00 | 0.000 | 1.000", "0.25 | 0.34 | 0.065 | 0.561", "0.50 | 0.67 | 0.258 | 0.249", "0.75 | 1.01 | 0.574 | 0.062", "1.38 | 1.85 | 1.858 | 0.139", "2.19 | 2.94 | – | 1.404", "2.62 | 3.52 | – | 2.610"]}, "host_crystal": {"primitive_cell_Å": ["-4.7596 0.0000 0.0000", "2.3798 -4.1219 0.0000", "-2.3798 1.3740 4.3321"], "supercell_matrix": [[-2, -3, -1], [0, 2, -1], [3, 0, -1]], "nearest_image_Å": 12.7, "means_over_directions_in_r²SCAN": {"optical_permittivity": 3.1, "static_permittivity": 10.1, "mean_longitudinal_optical_phonon_meV": 108}, "masses_of_one_band_and_valley_in_HSE06": {"electron": {"density_of_states": 0.38, "harmonic_mean": 0.38}, "hole": {"density_of_states": 2.1, "harmonic_mean": 0.9}}}, "run_times": ["HSE06 relaxation and search for lower electronic states in our DFT code, 3 runs (190 atoms): 27 to 30 s each on one H100.", "HSE06 in our DFT code: both charges' relaxations, the points of both curves, and the searches for lower electronic states (190 atoms): 186 s on one H100.", "HSE06 relaxation of the perfect supercell, and band edges in the primitive cell, in our DFT code (190 atoms): 22 s on one H200.", "HSE06 electron–phonon couplings with the band edges in our DFT code (190 atoms): 146 s on one H100.", "DD-r²SCAN in our DFT code: both charges' relaxations, the points of both curves, and the searches for lower electronic states (190 atoms): 277 s on one H100.", "DD-r²SCAN relaxation of the perfect supercell, and band edges in the primitive cell, in our DFT code (190 atoms): 14 s on one H200.", "HISS in our DFT code: both charges' relaxations, the points of both curves, and the searches for lower electronic states (190 atoms): 290 s on one H100.", "HISS relaxation of the perfect supercell, and band edges in the primitive cell, in our DFT code (190 atoms): 28 s on one H200.", "r²SCAN in our DFT code: both charges' relaxations, the points of both curves, and the searches for lower electronic states (190 atoms): 674 s on 32 vCPUs (Intel Xeon 6975P-C).", "r²SCAN relaxation of the perfect supercell, and band edges in the primitive cell, in our DFT code (190 atoms): 12 s on 32 vCPUs (AMD EPYC)."]}